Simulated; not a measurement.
{"formula": "RbInS2", "space_group": "C2/c", "property": "a calculation that gave no result", "of": "the gap's shift by zero-point motion and by warming, and its slope", "method": {"name": "the gap with temperature, starting from the crystal as relaxed in r²SCAN+rVV10", "program": "Our DFT code for the ground state", "settings": {"functional": "PBEsol"}, "in_general": "Second-order perturbation theory (Allen, Heine and Cardona, non-adiabatic) shifts the ground state's band edges by PBEsol's or r²SCAN's harmonic phonons, corrected for long polar waves. Thermal expansion comes from a learned potential, which relaxes the crystal itself, and its effect from the ground state's method. Anharmonicity, spin–orbit coupling and excitons are omitted. PBE's zero-point shifts mostly lie within 25% of measured ones (Miglio and others, 2020), and slopes are usually too gentle. A run that names no functional takes r²SCAN where the tool allows that for the crystal, and otherwise PBEsol. In our tests on 15 crystals, r²SCAN's zero-point shifts were 40% over measured ones at the median. PBEsol's shifts are ABINIT's or Quantum ESPRESSO 7.5's, with our own pseudopotentials. r²SCAN's are VASP's, from displaced supercells. Our scripts join the sums and work out α, the expansion, supercells' force constants and, outside ABINIT, the longest waves."}, "notes": ["Its times may leave out other runs that it had begun."], "structure": {"cell": {"a": 11.079, "b": 11.079, "c": 15.595, "beta": 100.26}, "sites": [["Rb", "8f", 0.035, 0.1876, 0.3874], ["Rb", "8f", 0.2156, 0.4384, 0.1133], ["In", "8f", 0.1017, 0.1882, 0.6594], ["In", "8f", 0.1469, 0.4367, 0.8408], ["S", "4e", 0, 0.428, 0.25], ["S", "4e", 0, 0.9471, 0.25], ["S", "8f", 0.0467, 0.3129, 0.9391], ["S", "8f", 0.2031, 0.0627, 0.5623], ["S", "8f", 0.2404, 0.1878, 0.2495]], "relaxed_in": "r²SCAN+rVV10", "starting_structure": "a measured one from the Crystallography Open Database"}, "notes_on_the_results": {"notes": ["On the meshes that this cell's shape and symmetry call for, the gap with temperature could outlast the 20 hours that a run is given here."]}}